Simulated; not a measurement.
{"formula": "Rb3LaTm2S6", "space_group": "C2/m", "property": "relaxed structure and formation energy", "method": {"name": "r²SCAN+rVV10", "program": "our DFT code"}, "notes": ["A learned potential took the relaxation's first steps, and DFT finished it. No distortion of lower symmetry was looked for, except any that an order of spins or orbitals brings, so the crystal may be unstable against one.", "The hull is built from a list of measured and predicted phases of these elements, in the same method. Most of those were relaxed by a learned potential and then loosely by DFT, which in a few left the potential's cell as it was.", "A label such as Rb1 counts that element's sites, in the structure's order.", "The formation energy is relative to bcc Rb, double hcp La, hcp Tm (taken without spin, though weak 5d moments would lower that metal by about 25 meV per atom in r²SCAN with 4f frozen) and orthorhombic S₈.", "Our list of phases has no other structure of this formula, so none was compared.", "Tm is calculated as trivalent, with its 4f electrons held in the core, so their moment and levels are left out. Its PAW file is pslibrary's, regenerated with an added f projector that was set by agreement with VASP.", "Holding 4f in the core leaves false steps in formation energy from one lanthanide to the next. The energy above the hull mostly cancels these steps. A frozen 4f shell overstates the lanthanides' contraction. In our r²SCAN tests against measured cells, insulators' volumes were typically 2% too large with Pr or Nd and 1 to 2% too small with Dy to Tm, against 0.5% too large with Y, La or Lu. Tm's empty 4f level may really lie below the conduction band, and narrow the gap.", "The gap in r²SCAN+rVV10 is usually too narrow, unless a real 4f level lies inside it."], "structure": {"cell": {"a": 7.077, "b": 12.255, "c": 7.964, "beta": 107.26}, "sites": [["Rb", "2a", 0, 0, 0], ["Rb", "4g", 0, 0.3362, 0], ["La", "2d", 0, 0.5, 0.5], ["Tm", "4h", 0, 0.167, 0.5], ["S", "4i", 0.2148, 0, 0.6933], ["S", "8j", 0.2399, 0.3251, 0.6944]], "relaxed_in": "r²SCAN+rVV10", "before_relaxation": {"source": "a calculated one from the Alexandria database", "space_group": "C2/m", "cell": {"a": 7.143, "b": 12.374, "c": 8.051, "beta": 107.23}, "sites": [["Rb", "2a", 0, 0, 0], ["Rb", "4g", 0, 0.3351, 0], ["La", "2d", 0, 0.5, 0.5], ["Tm", "4h", 0, 0.1668, 0.5], ["S", "4i", 0.2154, 0, 0.6916], ["S", "8j", 0.2384, 0.3257, 0.6921]]}}, "values": {"formation_energy_eV_per_atom": -2.174, "energy_above_hull_meV_per_atom": 11, "band_gap_eV": 2.75, "gap_is_direct": false, "least_direct_gap_eV": 3.04, "density_g_per_cm3": 4.66, "volume_Å3_per_atom": 27.48, "magnetic_order_without_4f_moments": "none", "dimensions_of_bonding": 3, "is_polar": false, "nearest_neighbours_Å": {"Tm–S": 2.73, "La–S": 2.88, "Rb–S": 3.24}, "neighbours": {"Rb1": "6 S (2 at 3.24 and 4 at 3.35 Å) [RbS₆ octahedron, angles 74 to 106°]", "Rb2": "6 S (2 at 3.25, 2 at 3.34 and 2 at 3.36 Å) [RbS₆ octahedron, angles 74 to 106°]", "La": "6 S at 2.88 Å [LaS₆ octahedron, angles 84 to 96°]", "Tm": "6 S (4 at 2.73 and 2 at 2.74 Å) [TmS₆ octahedron, angles 83 to 94°]", "S1": "2 Tm at 2.73 Å, 1 La at 2.88 Å and 3 Rb (1 at 3.24 and 2 at 3.34 Å)", "S2": "2 Tm at 2.73 and 2.74 Å, 1 La at 2.88 Å and 3 Rb (1 at 3.25, 1 at 3.35 and 1 at 3.36 Å)"}, "lowest_mixture_of_other_formulas": [{"formula": "RbTmS2", "space_group": "R-3m", "share_of_atoms": 0.667, "formation_energy_eV_per_atom": -2.182, "structure_is_from": "the Materials Project"}, {"formula": "RbLaS2", "space_group": "R-3m", "share_of_atoms": 0.333, "formation_energy_eV_per_atom": -2.191, "structure_is_from": "the Materials Project"}], "energy_above_that_mixture_meV_per_atom": 11}, "notes_on_the_results": {"notes": ["Through its 6 S, La shares edges with 6 Tm. Through its 6 S, Tm shares edges with 3 La and 3 Tm. That count leaves out Rb.", "No moments survive from a start with parallel spins.", "The band gap is indirect, from Γ to the zone-boundary point k = (0, 1, 0). The least direct gap lies at a point near k = (0.5, 0.35, −0.47). Here k is in the reciprocal axes of the conventional cell."], "on_the_method": {"known_error": "On compounds with a large volume per atom in our tests, it missed measured formation enthalpies by 0.06 eV per atom and volumes by 1.7% on average. Its competing phases and elements may have used any of our builds. Put on one zero, their energies agreed within 0.13 meV per atom in nine of ten, but about one magnetic run in fifty ended in another state."}}, "run_times": {"relaxation_and_ground_state": ["The learned potential PET-OMat, first guess at the structure, which DFT may not use (12 atoms): 7 s on 4 vCPUs (AMD EPYC).", "Our DFT code, r²SCAN+rVV10 single point (12 atoms, 30 k-points, spin-polarised): 23 s on 4 vCPUs (Intel Xeon).", "Our DFT code, r²SCAN+rVV10 single point (12 atoms, 108 k-points): 10 s on 16 vCPUs (Intel Xeon).", "Our DFT code, r²SCAN+rVV10 relaxation (12 atoms, 30 k-points, 4 steps): 16 s on 16 vCPUs (Intel Xeon).", "Our DFT code, r²SCAN+rVV10 single point with band energies (12 atoms, 30 k-points, bands at 77 k-points): 14 s on 16 vCPUs (Intel Xeon).", "Our DFT code, r²SCAN+rVV10 single point with band energies, 2 runs (12 atoms, 30 k-points): 24 s (bands at 18 k-points) and 24 s (bands at 17 k-points) on 4 vCPUs (Intel Xeon).", "Together these used 16 vCPU-minutes."]}}